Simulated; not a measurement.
{"formula": "Al2TeSe2", "space_group": "I4_1md", "property": "second-order optical susceptibility", "method": {"name": "r²SCAN perturbation theory to third order, for the electrons at low frequency with the ions held, on the structure from r²SCAN+rVV10", "program": "The DFT code for the response for the crystal's structure, with our own scripts for the figures over directions", "known_error": "In our tests on 17 crystals with gaps over 1.5 eV in r²SCAN, a main entry was typically 15% from the one measured with infrared light and at worst 3 times it, in NaNO₂, and small entries were far rougher."}, "notes": ["The response has local fields but no excitons, and keeps r²SCAN's own gap, which is about 3.0 eV on its k-mesh, though a mesh can miss the band edges.", "d is half of χ⁽²⁾, in Voigt's notation with x, y and z along a, b and c. Symmetry, and Kleinman's at low frequency, gives the entries that aren't listed, and all change sign in the inverted crystal.", "A powder's d is Kurtz and Perry's root mean square over orientations, which ignores phase matching. The largest d is a size, without its sign.", "Miller's ratio is the powder's d over the cube of the mean linear susceptibility.", "The values leave out spin–orbit coupling.", "The remaining notes are on the crystal's structure and ground state.", "The gap in r²SCAN+rVV10 is typically 20 to 30% too narrow, by our tests.", "With spin–orbit coupling a gap in r²SCAN+rVV10 is usually too narrow, so it needn't be nearer the real one than the gap without."], "values": {"powder_d_pm_per_V": 1.82, "largest_d_with_pump_and_harmonic_polarised_alike_pm_per_V": 4.41, "light_polarised_for_that_d": "along c", "d_pm_per_V": {"d33": 4.41, "d31": -0.9}, "refractive_indices_for_light_polarised": {"across c": 2.366, "along c": 2.302}, "miller_ratio_pm_per_V": 0.02}, "structure": {"cell": {"a": 7.27, "c": 10.669}, "sites": [["Al", "8b", 0, 0.2213, 0], ["Te", "4a", 0, 0, 0.6017], ["Se", "8b", 0, 0.25, 0.2249]], "relaxed_in": "r²SCAN+rVV10", "starting_structure": "a calculated one, made by putting other elements into a structure from the Materials Project or the Crystallography Open Database and relaxing it with the learned potential PET-OMat"}, "ground_state": {"method": "r²SCAN+rVV10", "program": "dft", "energy_above_hull_meV_per_atom": 0, "magnetic_order": "none"}, "notes_on_the_results": {"notes": ["The structure was relaxed with older ones."]}, "run_times": {"this_property": ["r²SCAN DFPT Raman tensors and χ⁽²⁾ with their ground state (10 atoms, 3×3×3 k-mesh, further k-points of its own for the field's response): 1.7 min on 16 vCPUs (Intel Xeon)."]}}